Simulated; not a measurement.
{"property": "XPS core-level shifts at a defect", "host": "α-Al₂O₃", "formula": "Al2O3", "space_group": "R-3c", "defect": "Ge on a site of Al", "symbol": "Ge_Al(+1)", "charge": 1, "series": ["Core-level shifts of the host's atoms around a guest on a site of Al in α-Al₂O₃"], "method": "Every value is calculated by DFT, and not measured, in the plane-wave PAW program VASP 6.6.1. The cell has 190 sites, on a lattice from r²SCAN in our DFT code, with one mean-value k-point, a cutoff of 410 eV, a finer grid for the density than usual and the PAW files Al_GW, Ge_d_GW and O. The start is the lowest state of this charge in an earlier search of many sites, shapes and spins, in r²SCAN and HSE06. Its relaxation is in the meta-GGA r²SCAN, as a closed shell. That state's bonds, charges and core levels are used to choose at most three atoms, within 5.5 Å of the defect. On that structure, r²SCAN, the screened hybrid HSE06 and the GGA PBEsol give each one's binding energy as the difference of two total energies (ΔSCF), without and with a whole core hole. Its electron leaves the cell, the valence electrons relax, and the atoms and the other core electrons are held. The hole has no spin, and there is no spin–orbit coupling. Such an energy holds a constant of the PAW file, so only its shift is given, from a reference in the same supercell. Our own code aligns each cell with the perfect one by its far atoms' core levels, and takes out the potential of a charged defect's images, as Kumagai and Oba's point charges (Phys. Rev. B 89, 195205) in the crystal's calculated static permittivity. Bader charges are from critic2, with the smooth valence density summed in the whole density's basins, so they can differ from all-electron ones. The warm-ups start from neutral atoms' density, which in a charged cell draws a harmless warning from VASP's mixer (BRMIX).", "definitions": "A positive shift is to a higher binding energy. It's that between two peaks of one sample, with one Fermi level, in the limit of few defects. A defect that moves the Fermi level also moves all the peaks together, which isn't counted. A charged defect's own potential is counted, with no screening by free carriers or by a nearby defect of the other sign. The initial-state part is from the Kohn–Sham core level in the ground state, and the screening part is the rest, which is negative where the electrons screen the hole better than at the reference. The final state is the one that an SCF with a closed shell reached, and there are no satellites, widths or intensities. Few atoms lie beside a dilute defect, so a shift doesn't show that its peak could be seen. A small v is a vacancy.", "lab_check": "This method missed its lab check, whose mark was a mean miss of 25%. On 36 shifts of a host's atom with one or two known bonds changed, r²SCAN's mean miss was 0.63 eV, or 56% of the measured shifts' mean size (59% in HSE06 and 52% in PBEsol). Of the 34 that were measured at 0.3 eV or more, it gave 33 the right sign and 1 almost no shift, but it gave the smaller shift of Si–H in silicon the wrong sign. All are lines of O, C, Si, Ge or As, so no metal's line was checked, and none was measured at a lone defect in a bulk crystal. They are of the same bond at a surface, at an interface or in a film, where its strain, screening and charge differ. Our shift was too large in 13 of the 14 where our defect was charged (mostly O–H), and too small in 15 of the 22 where it was neutral. On 6 shifts between two forms of a guest, mostly in heavily doped or implanted samples, r²SCAN's mean miss was 2.55 eV (89%), with every sign right. Most of that miss is from two shifts in SiO₂ between forms of opposite charge, which it made about 2.5 times too large.", "known_error": "In our tests in r²SCAN, a cell about twice as large moved 35 shifts at 16 charged defects by a mean 0.02 eV (1.5% of their mean size) and at most 0.08, and 12 shifts at 6 neutral ones by a mean 0.04 eV (6%) and at most 0.15, at a deep defect in silicon. A cutoff of 600 eV with harder PAW files for the light elements moved 20 shifts by a mean 0.01 eV (0.7%). Like atoms' core levels in the perfect cells differ by up to 0.04 eV, and mostly by under 0.01, so a shift of under 0.1 eV means little. Searching 61 defects again, with three times the random moves, found a lower state at 7 of their 183 stable charges (4%).", "notes": ["Ge's own line isn't given, as this defect is the reference for Ge's other forms in this crystal.", "In our tests on a few gas molecules, the frozen core of this PAW file for Al put two Al 2p shifts a mean 0.15 eV (12%) off all-electron ΔSCF's in PySCF."], "lines": [{"line": "O 1s", "atom": "O3", "which": "the O whose bonds the defect changes most, or one of several such, which is on or near a site of its own, 1.8 Å from the nearest part of the defect", "neighbours_in_r²SCAN": "1 Ge at 1.85 Å and 3 Al at 1.89 to 2.02 Å", "Bader_charge_in_r²SCAN_e": -1.54, "against": "the line of O in the perfect crystal", "shift_eV": {"r²SCAN": 0.87, "HSE06": 0.89, "PBEsol": 0.84}, "agreement_between_methods": "The three methods agree on the sign. They span 0.05 eV, or 6% of their mean size.", "parts_in_r²SCAN_eV": {"initial_state": 1.17, "screening": -0.3}, "alignment_and_images_included_in_r²SCAN_eV": 0.33, "reference_sites_in_r²SCAN": [{"neighbours": "4 Al at 1.86 to 1.97 Å", "Bader_charge_e": -1.68}]}, {"line": "Al 2p", "atom": "Al8", "which": "of the Al at and around the defect, the one with the largest initial-state shift, which is on or near a site of its own, 2.7 Å from the nearest part of the defect", "neighbours_in_r²SCAN": "6 O at 1.83 to 2.01 Å", "Bader_charge_in_r²SCAN_e": 2.52, "against": "the line of Al in the perfect crystal", "shift_eV": {"r²SCAN": 0.55, "HSE06": 0.55, "PBEsol": 0.53}, "agreement_between_methods": "The three methods agree on the sign. They span 0.02 eV, or 4% of their mean size.", "parts_in_r²SCAN_eV": {"initial_state": 0.54, "screening": 0.01}, "alignment_and_images_included_in_r²SCAN_eV": 0.32, "reference_sites_in_r²SCAN": [{"neighbours": "6 O at 1.86 to 1.97 Å", "Bader_charge_e": 2.52}]}], "structure_in_r²SCAN": {"shape": "One Ge lies on a 6-fold site of Al, with 6 O at 1.85 to 1.96 Å.", "largest_force_eV_per_Å": 0.03, "triplet_above_the_closed_shell_at_this_structure_and_k_point_eV": 6.7, "nearest_and_most_shifted_atoms": {"columns": "atom, x, y and z (Å from the defect's middle), Bader charge (e), and initial-state shift (eV; Al 2p and O 1s) from its own site in the perfect crystal, or for one of the defect's own atoms from its reference", "rows": ["Ge1 0.000 0.000 0.000 +2.52 –", "O2 1.645 -0.093 0.839 -1.54 +1.17", "O3 -0.742 1.472 0.839 -1.54 +1.17", "O4 -0.903 -1.379 0.839 -1.54 +1.17", "O5 0.715 1.267 -1.311 -1.57 +0.99", "O6 -1.455 -0.014 -1.311 -1.57 +0.99", "O7 0.739 -1.253 -1.311 -1.57 +0.98", "Al8 0.000 0.000 -2.702 +2.52 +0.54", "Al9 -0.001 2.797 -0.477 +2.52 +0.46", "Al10 2.422 -1.398 -0.477 +2.52 +0.46", "Al11 -2.422 -1.399 -0.477 +2.52 +0.46", "O12 1.448 2.746 0.849 -1.68 +0.41", "O13 1.654 -2.627 0.849 -1.68 +0.40", "O14 -3.102 -0.119 0.849 -1.68 +0.40", "Al15 2.393 1.401 1.713 +2.52 +0.40", "Al16 -2.410 1.371 1.713 +2.52 +0.40"]}, "primitive_cell_Å": ["-4.7596 0.0000 0.0000", "2.3798 -4.1219 0.0000", "-2.3798 1.3740 4.3321"], "supercell_matrix": [[-2, -3, -1], [0, 2, -1], [3, 0, -1]], "nearest_image_Å": 12.7}, "run_times": ["r²SCAN relaxation in VASP, with core levels and a triplet's single point (190 atoms): 1,007 s on 16 vCPUs (AMD EPYC).", "r²SCAN relaxation of the perfect cell in VASP, with core levels (190 atoms): 185 s on 16 vCPUs (Intel Xeon).", "r²SCAN single point in VASP, and its Bader charges in critic2, 2 runs (190 atoms): 328 to 443 s each on 16 vCPUs (AMD EPYC, Intel Xeon).", "r²SCAN single points without a core hole and with each, in VASP, from a semilocal warm-up, 3 runs (190 atoms): 408 to 487 s each on 16 vCPUs (AMD EPYC, Intel Xeon).", "HSE06 single point without a core hole, in VASP, from a semilocal warm-up, 2 runs (190 atoms): 898 to 1,211 s each on 16 vCPUs (AMD EPYC).", "HSE06 single point with a core hole, in VASP, from a semilocal warm-up, 4 runs (190 atoms): 964 to 1,224 s each on 16 vCPUs (AMD EPYC, Intel Xeon).", "PBEsol single points without a core hole and with each, in VASP, from a semilocal warm-up, 3 runs (190 atoms): 172 to 437 s each on 16 vCPUs (AMD EPYC).", "PBEsol single point without a core hole, in VASP, from a semilocal warm-up (190 atoms): 137 s on 16 vCPUs (AMD EPYC)."]}